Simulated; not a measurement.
{"formula": "V3P6O20", "space_group": "C222_1", "property": "effective masses", "method": {"name": "r²SCAN+U without spin–orbit coupling or phonons, as the bare bands' conductivity masses, averaged over each edge's carriers at 300 K", "program": "The DFT code and BoltzTraP2 26.3.1"}, "notes": ["A carrier's mass is the harmonic mean over directions.", "The distance to the next band is the least at one k-point, among the states within 0.1 eV of the edge.", "A density-of-states mass is that of one band with both spins which would hold as many carriers.", "The moments are held in their order, which a real crystal may have lost at 300 K. Another order, even of nearly the same energy, can halve or double a heavy mass.", "Values are capped at 50 mₑ. A heavier mass is only rough, and the interpolation's noise can make it far too light.", "These masses can depend strongly on the U, and with the same U two codes differed by a quarter in one of our tests. Real carriers in such a crystal may hop as small polarons, which are left out.", "Coordinates of k are in the reciprocal axes of the conventional cell.", "The remaining notes are on the crystal's structure and ground state.", "In our tests on oxides, the gap in r²SCAN with a U missed measured ones by 0.5 eV on average, and was about as often too wide as too narrow.", "r²SCAN+U can choose the wrong magnetic order, or give one to a crystal that really has none."], "caution": "Some of these results are doubtful; see the notes after them.", "structure": {"cell": {"a": 10.121, "b": 13.21, "c": 12.222}, "sites": [["V", "4a", 0.1475, 0, 0], ["V", "4b", 0, 0.2896, 0.25], ["V", "4b", 0, 0.7554, 0.25], ["P", "8c", 0.0547, 0.202, 0.4857], ["P", "8c", 0.2307, 0.1319, 0.32], ["P", "8c", 0.2422, 0.0662, 0.7764], ["O", "8c", 0.0202, 0.288, 0.4078], ["O", "8c", 0.0394, 0.1131, 0.0266], ["O", "8c", 0.0778, 0.2362, 0.6007], ["O", "8c", 0.1264, 0.3529, 0.7984], ["O", "8c", 0.1311, 0.1387, 0.7933], ["O", "8c", 0.1319, 0.3884, 0.2312], ["O", "8c", 0.135, 0.1859, 0.2449], ["O", "8c", 0.1969, 0.1595, 0.443], ["O", "8c", 0.1967, 0.0145, 0.3156], ["O", "8c", 0.2326, 0.4943, 0.381]], "relaxed_in": "r²SCAN+U (U = 1 eV on V)", "starting_structure": "a calculated one from the Materials Project"}, "values": {"electron_mass_mₑ": "over 50", "electron_masses_by_direction_mₑ": {"along a": 26, "along c": "over 50", "along b": "over 50"}, "electron_density_of_states_mass_mₑ": 14, "effective_density_of_conduction_states_at_300_K_per_cm3": 1.4e+21, "conduction_bottom_at": "near k = (0.33, 0, 0)", "distance_to_the_next_conduction_band_of_its_spin_eV": 0.0, "distance_to_the_conduction_bottom_of_the_other_spin_eV": 0.91, "hole_mass_mₑ": 22, "hole_masses_by_direction_mₑ": {"along b": 16, "along a": 18, "along c": 49}, "hole_density_of_states_mass_mₑ": 8.5, "effective_density_of_valence_states_at_300_K_per_cm3": 6.2e+20, "valence_top_at": "near k = (0.33, 0, 0)", "distance_to_the_next_valence_band_of_its_spin_eV": 0.0, "distance_to_the_valence_top_of_the_other_spin_eV": 1.96}, "ground_state": {"method": "r²SCAN+U", "program": "dft", "energy_above_hull_meV_per_atom": 29, "magnetic_order": "ferromagnetic"}, "notes_on_the_results": {"notes": ["Electrons, whose edge lies at a point near k = (0.33, 0, 0): 25.8 mₑ along a, 680 along c and 1200 along b, with a harmonic mean of 73. Their density-of-states mass, that of one band with both spins which would hold as many carriers as all their valleys do, is 14.3 mₑ. At the edge's own wavevector, the next band of its spin lies 0.01 eV higher. Among the states within 0.1 eV of the edge, that vertical distance falls to zero. The other spin's edge lies about 0.91 eV higher.", "HSE06 puts the conduction bottom at Γ, so the electrons' masses may differ from these.", "HSE06 puts the valence top at Γ, so the holes' masses may differ from these.", "The gap of these bands, 0.63 eV, is well under HSE06's, 1.98, but HSE06 can overstate the gaps of such compounds, so either may be the nearer."], "on_the_method": {"known_error": "We have no test on magnets or on bands as narrow as its electrons' and holes', whose masses depend strongly on the functional and the U, and whose real carriers often hop as small polarons."}}, "run_times": {"this_property": ["r²SCAN+U single point with band energies, 7 runs (58 atoms, 72 k-points, spin-polarised): from 59 s (bands at 2 k-points) to 6.7 min (bands at 160 k-points) on 16 vCPUs (AMD EPYC), summing to 31 min.", "BoltzTraP2, band interpolation and Boltzmann transport (58 atoms, 12 bands, 56 irreducible k-points): 4 s on 4 vCPUs (Intel Xeon).", "Together these used 8.2 vCPU-hours."]}}